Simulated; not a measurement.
{"formula": "RhPb", "space_group": "P6/mmm", "property": "relaxed structure and ground state", "method": {"name": "r²SCAN0", "program": "dft", "in_general": "The crystal is relaxed with density functional theory in a plane-wave PAW code, using r²SCAN0, a hybrid of r²SCAN with a quarter of exact exchange, with spin. DFT starts from a learned potential's guess (PET-MAD or PET-OMat) where that lies near the starting structure, and from the starting structure too where the guess goes far. A few collinear magnetic orders are tried wherever a moment survives, and the relaxation keeps the starting symmetry unless such an order lowers it. All this is at 0 K, for perfectly ordered crystals, without zero-point energy, spin–orbit coupling, a Hubbard U or long-range dispersion forces. Here r²SCAN relaxes each crystal first and searches its magnetic orders. r²SCAN0 then relaxes it again on a coarser k-mesh, and its energy is corrected to the usual mesh by the change that r²SCAN shows between the two. In HSE06, where we tested it, that leaves an error of about 2 meV per atom in an insulator, and up to 20 in a metal. Where both functionals give a crystal no moments and a gap of over 0.15 eV, and r²SCAN shows that the coarser mesh displaces its structure, that is corrected in the same way."}, "notes": ["r²SCAN0 began from r²SCAN's result, and ran on a coarser k-mesh. Its energy is corrected to the usual mesh by the change that r²SCAN shows between the two, which in a metal leaves it uncertain by 5 to 20 meV per atom."], "structure": {"cell": {"a": 5.649, "c": 4.419}, "sites": [["Rh", "3f", 0.5, 0, 0], ["Pb", "1a", 0, 0, 0], ["Pb", "2d", "1/3", "2/3", 0.5]], "relaxed_in": "r²SCAN0", "starting_structure": "a measured one from the Crystallography Open Database", "before_relaxation": {"space_group": "P6/mmm", "cell": {"a": 5.678, "c": 4.428}, "sites": [["Rh", "3f", 0.5, 0, 0], ["Pb", "1a", 0, 0, 0], ["Pb", "2d", "1/3", "2/3", 0.5]]}}, "values": {"volume_Å3_per_atom": 20.36, "density_g_per_cm3": 12.65, "formation_energy_eV_per_atom": -0.383, "band_gap_eV": 0.0, "magnetic_order": "none"}, "measured": ["Measured at an unlisted temperature: a = 5.678 Å and c = 4.428 Å (Zeitschrift für Metallkunde 63, 751, 1972; COD 1537877). The relaxed volume is 1.2% smaller."], "notes_on_the_results": {"notes": ["Relaxed RhPb: space group P6/mmm, 6 atoms in the primitive cell, 20.36 Å³ per atom, 12.65 g/cm³", "Neighbours: Rh has 6 Pb (4 at 2.75 and 2 at 2.82 Å) and 4 Rh at 2.82 Å. Pb1 has 6 Rh at 2.82 Å. Pb2 has 6 Rh at 2.75 Å and 3 Pb at 3.26 Å.", "Formation energy: −0.383 eV per atom, from fcc Rh (space group Fm-3m) and fcc Pb (space group Fm-3m).", "Magnetism: no moments. No lower state with moments came from a search in r²SCAN, or from a start with high spins in r²SCAN0.", "r²SCAN had relaxed the crystal to 20.95 Å³ per atom.", "Band gap (r²SCAN0): none, so it is a metal."]}, "run_times": {"this_calculation": ["r²SCAN single point, 7 runs (6 atoms): from 5 s (150 k-points) to 9 s (891 k-points) on 4 vCPUs (AMD EPYC), summing to 53 s.", "r²SCAN relaxation (6 atoms, 441 k-points, 5 steps): 15 s on 4 vCPUs (AMD EPYC).", "r²SCAN relaxation (6 atoms, 891 k-points, 4 steps): 6 s on 16 vCPUs (AMD EPYC).", "r²SCAN0 single point, 3 runs (6 atoms, 150 k-points): from 56 s to 2.2 min (spin-polarised) on 16 vCPUs, summing to 5.0 min.", "r²SCAN0 relaxation (6 atoms, 150 k-points, 5 steps): 94 s on 16 vCPUs (AMD EPYC).", "Together these used 1.8 vCPU-hours."]}}